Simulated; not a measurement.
{"formula": "BiSnO2F", "space_group": "P2_1/m", "property": "orbital make-up of the electronic states", "method": {"name": "r²SCAN, with Löwdin's projections of the states", "program": "our DFT code", "known_error": "In our tests on 61 crystals, our DFT code and VASP agreed within 0.05 eV on a centre and 1 point on a share nine times in ten, but another choice of orbitals often changes a share by 10 to 60% of itself, and typically moves a centre by 0.1 eV, or by 0.3 for an early metal's d and 0.7 for a metal's p."}, "notes": ["Our DFT code projects the states on free atoms' orbitals, made orthogonal by Löwdin's method, and our own script averages over energy, so counts and shares are approximate.", "A shell's centre is the mean energy of the middle 80% of its filled states, over all its element's atoms, and its marks are the means around their 10% and 90% points. Its count includes its share of the bonds, so a formally empty shell has one too.", "What a shell has below the lowest energy that is counted, as in the 2s bands of N, O and F, is left out, so its count can be short.", "Energies are from the valence-band top, and states are counted down to −12 eV, or −17 for Bi 6s and Sn 5s. A shell may have gaps between its marks, so its centre is a mean and needn't be a level. Weight in a distant band can pull a mark far out, and the centre too.", "The shares of the highest filled and the lowest empty state are means over any states that are degenerate with them. Those within 0.3 eV can differ, since a flatter band nearby can outweigh that state.", "The rest of the states lies in shells that aren't named, such as most elements' outer s, or in no orbital, as between the atoms.", "These states are calculated without spin–orbit coupling, which would split Bi 6p and Sn 5p.", "The remaining notes are on the crystal's structure and ground state.", "With spin–orbit coupling a gap in r²SCAN is usually too narrow, so it needn't be nearer the real one than the gap without."], "caution": "The crystal's structure or ground state is in some doubt; see the notes after the results.", "structure": {"cell": {"a": 5.821, "b": 3.78, "c": 10.124, "beta": 130.1}, "sites": [["Bi", "2e", 0.1598, 0.25, 0.3802], ["Sn", "2e", 0.6696, 0.25, 0.8677], ["O", "2e", 0.1197, 0.25, 0.1202], ["O", "2e", 0.6187, 0.25, 0.6297], ["F", "2e", 0.81, 0.25, 0.4586]], "relaxed_in": "r²SCAN", "starting_structure": "a calculated one from the Alexandria database"}, "values": {"filled_shells": {"Bi 6s": {"electrons_per_atom": 1.8, "centre_eV": -9.52, "lower_mark_eV": -11.2, "upper_mark_eV": -2.4}, "Bi 6p": {"electrons_per_atom": 1.3, "centre_eV": -4.89, "lower_mark_eV": -6.4, "upper_mark_eV": -2.3}, "Sn 5s": {"electrons_per_atom": 1.5, "centre_eV": -4.54, "lower_mark_eV": -7.6, "upper_mark_eV": -0.6}, "Sn 5p": {"electrons_per_atom": 1.3, "centre_eV": -2.84, "lower_mark_eV": -5.7, "upper_mark_eV": -0.6}, "O 2p": {"electrons_per_atom": 5.0, "centre_eV": -3.86, "lower_mark_eV": -7.0, "upper_mark_eV": -1.8}, "F 2p": {"electrons_per_atom": 5.6, "centre_eV": -4.56, "lower_mark_eV": -6.3, "upper_mark_eV": -3.0}}, "shares_within_0.3_eV_of_the_valence_band_top_percent": {"O 2p": 40, "Sn 5s": 28, "Sn 5p": 23, "Bi 6s": 3, "Bi 6p": 2, "F 2p": 1, "the rest": 3}, "shares_within_0.3_eV_of_the_conduction_band_bottom_percent": {"Bi 6p": 45, "Sn 5p": 18, "O 2p": 12, "Sn 5s": 6, "Bi 6s": 6, "F 2p": 1, "the rest": 12}, "shares_of_the_highest_filled_state_percent": {"O 2p": 41, "Sn 5s": 28, "Sn 5p": 23, "Bi 6s": 4, "F 2p": 1, "Bi 6p": 1, "the rest": 2}, "shares_of_the_lowest_empty_state_percent": {"Bi 6p": 44, "Sn 5p": 17, "O 2p": 11, "Sn 5s": 8, "Bi 6s": 7, "F 2p": 1, "the rest": 12}}, "ground_state": {"method": "r²SCAN", "program": "our DFT code", "energy_above_hull_meV_per_atom": 152, "magnetic_order": "none"}, "notes_on_the_results": {"notes": ["The remaining notes are on the crystal's structure and ground state.", "The crystal's relaxation moved far from the starting structure.", "Without spin–orbit coupling, a wide gap in r²SCAN of an oxide of Bi is typically within about 10% of the measured edge of absorption."]}, "run_times": {"this_property": ["Our DFT code, r²SCAN single point with density of states (10 atoms, 140 k-points, 1,050-point k-mesh for the density of states): 19 s on 16 vCPUs (AMD EPYC)."]}}